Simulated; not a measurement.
{"formula": "V4Mn5Zn", "space_group": "P4/mmm", "property": "Bader charges", "method": {"name": "r²SCAN, with Bader's analysis of the density", "program": "our DFT code", "known_error": "In our tests on over 100 crystals, our DFT code's and VASP's mean charges of an element differed by 0.01 e in the median, and by about 0.3 e at most, in perchlorates, where our DFT code's match a calculation with all the electrons."}, "notes": ["Sites are numbered by element in the order of the structure's list, and are given only where an element's atoms differ by 0.05 e or more.", "A Bader charge is not an oxidation state: in a salt it's usually smaller, and in an alloy it also counts how the atoms share the space.", "Our own script averages the atoms' charges, and gives any maximum of the density on a bond between two like atoms of a non-metal or metalloid to those atoms.", "Electrons between the atoms, as in an electride, count as an atom's unless the density has a maximum there.", "The remaining notes are on the crystal's structure and ground state.", "r²SCAN can give a metal moments that are too large, or that the real one lacks, and can choose the wrong order.", "r²SCAN's large moments on V or Mn made several metals' volumes over 5% too large in our tests."], "values": {"mean_charges_e": {"V": 0.56, "Mn": -0.36, "Zn": -0.41}, "charges_of_unlike_sites_e": {"Mn1": -0.54, "Mn2": -0.51, "Mn3": -0.12}, "mean_basin_volumes_Å3": {"V": 12.0, "Mn": 14.7, "Zn": 14.7}}, "structure": {"cell": {"a": 3.053, "c": 14.643}, "sites": [["V", "2g", 0, 0, 0.1014], ["V", "2g", 0, 0, 0.3056], ["Mn", "1c", 0.5, 0.5, 0], ["Mn", "2h", 0.5, 0.5, 0.2008], ["Mn", "2h", 0.5, 0.5, 0.3977], ["Zn", "1b", 0, 0, 0.5]], "relaxed_in": "r²SCAN", "starting_structure": "a calculated one from the Alexandria database"}, "ground_state": {"method": "r²SCAN", "program": "our DFT code", "energy_above_hull_meV_per_atom": 10, "magnetic_order": "antiferromagnetic"}, "run_times": {"this_property": ["Our DFT code, r²SCAN single point with Bader charges (20 atoms, 338 k-points, spin-polarised): 61 s on 16 vCPUs (AMD EPYC)."]}}